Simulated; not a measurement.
{"formula": "YSc3O6", "space_group": "Ia-3", "property": "a calculation that gave no result", "of": {"calculation": "a search for hops in a learned potential", "settings": {"ion": "O", "by": "interstitial"}}, "method": {"name": "a search for hops in a learned potential, for the crystal as relaxed in r²SCAN", "program": "UPET 0.3.1, and the DFT code"}, "notes": ["The remaining notes are on the crystal's structure and ground state.", "The gap in r²SCAN is typically 20 to 30% too narrow, by our tests."], "structure": {"cell": {"a": 10.032}, "sites": [["Y", "8a", 0, 0, 0], ["Sc", "24d", 0.2804, 0, 0.25], ["O", "48e", 0.1022, 0.1484, 0.6318]], "relaxed_in": "r²SCAN", "starting_structure": "an ordered model of a disordered alloy, made by putting other elements into a structure from the Materials Project or the Crystallography Open Database and relaxing it with the learned potential PET-OMat"}, "ground_state": {"method": "r²SCAN", "program": "dft", "energy_above_hull_meV_per_atom": 33, "magnetic_order": "none"}, "notes_on_the_results": {"notes": ["No barrier is given for interstitial O, since the search in the learned potential failed to reach the saddle of a hop that may decide the barrier, and a second search, in PET-OMat, gave no sound path either. So DFT had no sound path to calculate. The search ran in the learned potential PET-MAD, in a supercell of 80 atoms that repeats every 10.0 Å, with the crystal's lattice held. The interstitial's forms were then relaxed again in a cell of 320 atoms (17.4 Å), whose energies are given. The potential has no notion of charge. The interstitial can rest in several forms. Form A is at (0.14, 0.14, 0.14), with 3 Sc at 2.05 Å and 1 Y at 2.21 Å. Form B, which is 1.41 eV higher, is at (0.12, 0.26, 0.13), with 2 Sc at 2.06 Å and 1 O at 1.46 Å. Form C, which is 1.71 eV higher, is at (0.09, 0.03, 0.29), with 1 Sc at 2.06 Å and 1 O at 1.46 Å. Halfway along, and roughly relaxed by the potential in the smaller cell, 2 hops whose saddles weren't reached lie at 0.24 eV and 0.24 eV. The search broke down there, so that is no result. One of their bands had its highest image at 39.60 eV when given up, which is no result either. The search was then repeated with PET-OMat as the potential. As the potential relaxes them, without DFT, the hops that it followed to a saddle cross the crystal in all three directions at 1.65 eV, which is at best an upper limit. That figure doesn't count as a value. Halfway along, and roughly relaxed by the potential in the smaller cell, 2 hops whose saddles weren't reached lie at 0.02 eV and 0.08 eV. The search broke down there, so that is no result. Their bands had their highest images at 22.19 eV and 10.01 eV when given up, which is no result either. Every barrier, place, length and energy here, but the perfect crystal's, comes from structures that the learned potential relaxed and DFT didn't. Fixed settings of the search for hops, unless a run says otherwise: BFGS relaxes the defect's forms to 0.015 eV/Å or for 150 steps, whichever comes first. A band starts with 5 to 9 images between its ends, and has springs of 1 eV/Å² and the improved tangent. FIRE moves it to 0.3 eV/Å or for 25 steps, and then, with its top image climbing and looser limits for the others, to 0.04 eV/Å or for 80 steps. A band that passes a resting place is split there. A top image that hasn't settled is then moved on its own, by BFGS. A hop is given up if its ends relax to other places, if over 0.12 eV/Å is left on its top image, or if an atom jumps over 2.2 Å between images. In a larger cell BFGS relaxes each form and saddle to 0.01 eV/Å or for 110 steps, with a saddle kept from moving along its band. Any band still running 120 minutes into the search is stopped, and so is any relaxation at 180 minutes. Within one search, any second potential only recalculates the energies, with no atom moved, and its figures aren't given here."]}, "run_times": {"this_calculation": ["The learned potential PET-MAD, relaxations and nudged elastic bands for an interstitial's hops (81 atoms, at least 1 path, minima and saddles relaxed again with 321 atoms): 2.0 h on 16 vCPUs (AMD EPYC).", "The learned potential PET-OMat, relaxations and nudged elastic bands for an interstitial's hops (81 atoms, at least 14 paths, minima and saddles relaxed again with 321 atoms): 2.1 h on 16 vCPUs (AMD EPYC).", "Together these used 66 vCPU-hours."]}}